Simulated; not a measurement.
{"formula": "SnBr2", "space_group": "P6_3/m", "property": "phonon spectrum", "method": {"name": "harmonic phonons by finite displacements in r²SCAN+rVV10", "program": "The DFT code for the forces and phonopy 4.13 for the interpolation, with our own scripts for the force constants and sums", "known_error": "In our tests of r²SCAN on insulators without moments, the highest optical frequency at Γ, without any longitudinal shift, was typically 1.3% from the measured one (91 crystals) and the entropy at 298 K 1.2% (62), with nine in ten within about 6 and 4%, but one soft polar mode was 30% too low."}, "notes": ["The force constants are from frozen waves at 4 distinct wavevectors, on a superlattice that is at least 8 Å across.", "The LO–TO splitting is from Born charges and ε∞ found by perturbation theory with r²SCAN.", "The sums over the modes are given whether or not the crystal survives to each temperature, and leave out anharmonicity and thermal expansion.", "An instability between the calculated wavevectors could be missed, as could a weak one to a uniform strain.", "The Debye temperature is that of a Debye spectrum with the same mean frequency, and can lie far from the usual one, which rests on the sound waves.", "The dispersion's lines are in the reciprocal axes of the conventional cell, and run from Γ up to the wave that doubles the primitive cell. A point with * is interpolated, which is least sure for the lowest branches, and can make a real mode imaginary. At ζ = 0 the longitudinal modes have their shift for that direction. On a superlattice under 10 Å across, a low mode with * can be off by half or more, as one was in our test of HfVGe. Here the interpolation may well make the lowest modes too soft.", "Wavevectors q are in the reciprocal axes of the conventional cell.", "The values leave out spin–orbit coupling.", "The remaining notes are on the crystal's structure and ground state.", "The gap of a halide in r²SCAN+rVV10 is typically 25 to 35% too narrow, by our tests."], "caution": "Some of these results are doubtful; see the notes after them.", "values": {"has_imaginary_modes": false, "highest_frequency_cm-1": 182, "optical_frequencies_at_gamma_cm-1": [18, 29, 31, 31, 31, 31, 35, 35, 41, 42, 42, 42, 50, 64, 64, 65, 68, 68, 71, 79, 79, 82, 82, 83, 84, 87, 87, 97, 97, 98, 98, 103, 103, 104, 106, 106, 117, 117, 119, 121, 133, 134, 134, 135, 135, 151, 151, 163, 163, 163, 182], "frequencies_at_zone_boundary_cm-1": {"M": [13, 19, 22, 24, 24, 29, 30, 30, 32, 32, 32, 37, 44, 51, 51, 54, 58, 62, 63, 65, 67, 74, 75, 79, 83, 84, 86, 87, 87, 88, 98, 98, 100, 100, 101, 103, 104, 108, 108, 115, 117, 119, 122, 124, 133, 135, 145, 148, 151, 156, 157, 169, 177, 180], "A": [30, 30, 39, 39, 39, 39, 45, 45, 48, 48, 48, 48, 54, 54, 54, 54, 56, 56, 73, 73, 73, 73, 74, 74, 83, 83, 83, 83, 92, 92, 94, 94, 94, 94, 101, 101, 111, 111, 112, 112, 112, 112, 129, 129, 129, 129, 149, 149, 150, 150, 152, 152, 152, 152], "L": [37, 37, 40, 40, 40, 40, 42, 42, 44, 44, 48, 48, 53, 53, 54, 54, 55, 55, 72, 72, 74, 74, 76, 76, 82, 82, 85, 85, 89, 89, 95, 95, 95, 95, 99, 99, 111, 111, 112, 112, 114, 114, 131, 131, 134, 134, 137, 137, 148, 148, 152, 152, 159, 159]}, "dispersion_cm-1": {"(ζ, 0, 0)": {"ζ = 0": [0, 0, 0, 18, 29, 31, 31, 31, 31, 35, 41, 42, 42, 42, 48, 50, 64, 64, 65, 68, 68, 71, 79, 82, 82, 83, 83, 84, 87, 87, 97, 97, 98, 103, 103, 104, 106, 106, 110, 117, 117, 119, 121, 133, 134, 135, 135, 151, 151, 157, 163, 163, 176, 182], "ζ = 1/4*": [9, 13, 17, 18, 28, 29, 30, 32, 32, 34, 34, 37, 44, 45, 52, 53, 62, 63, 63, 67, 67, 71, 79, 79, 82, 83, 86, 86, 86, 87, 97, 98, 99, 100, 103, 105, 105, 106, 109, 116, 117, 118, 122, 128, 134, 135, 140, 150, 151, 156, 159, 167, 176, 181], "ζ = 1/2": [13, 19, 22, 24, 24, 29, 30, 30, 32, 32, 32, 37, 44, 51, 51, 54, 58, 62, 63, 65, 67, 74, 75, 79, 83, 84, 86, 87, 87, 88, 98, 98, 100, 100, 101, 103, 104, 108, 108, 115, 117, 119, 122, 124, 133, 135, 145, 148, 151, 156, 157, 169, 177, 180]}, "(ζ, ζ, 0)": {"ζ = 0": [0, 0, 0, 18, 29, 31, 31, 31, 31, 35, 41, 42, 42, 42, 48, 50, 64, 64, 65, 68, 68, 71, 79, 82, 82, 83, 83, 84, 87, 87, 97, 97, 98, 103, 103, 104, 106, 106, 110, 117, 117, 119, 121, 133, 134, 135, 135, 151, 151, 157, 163, 163, 176, 182], "ζ = 1/3*": [16, 16, 24, 24, 25, 26, 30, 31, 31, 33, 34, 34, 48, 49, 49, 57, 57, 62, 64, 64, 67, 75, 75, 78, 83, 85, 85, 87, 88, 88, 98, 99, 99, 100, 102, 106, 106, 106, 106, 116, 116, 122, 122, 122, 131, 142, 143, 143, 154, 154, 157, 169, 178, 178], "ζ = 1/2": [13, 19, 22, 24, 24, 29, 30, 30, 32, 32, 32, 37, 44, 51, 51, 54, 58, 62, 63, 65, 67, 74, 75, 79, 83, 84, 86, 87, 87, 88, 98, 98, 100, 100, 101, 103, 104, 108, 108, 115, 117, 119, 122, 124, 133, 135, 145, 148, 151, 156, 157, 169, 177, 180]}, "(0, 0, ζ)": {"ζ = 0": [0, 0, 0, 18, 29, 31, 31, 31, 31, 35, 35, 41, 42, 42, 42, 64, 64, 65, 68, 68, 71, 79, 79, 82, 82, 83, 84, 87, 87, 95, 97, 97, 98, 98, 103, 103, 106, 106, 117, 117, 119, 121, 133, 134, 134, 135, 135, 151, 151, 163, 163, 163, 173, 182], "ζ = 1/4*": [14, 27, 27, 31, 31, 39, 40, 40, 46, 48, 48, 53, 58, 58, 59, 59, 60, 60, 66, 70, 70, 75, 79, 79, 86, 86, 89, 90, 90, 91, 96, 96, 99, 99, 100, 103, 107, 107, 117, 122, 122, 127, 127, 128, 133, 136, 136, 141, 147, 147, 153, 153, 165, 167], "ζ = 1/2": [30, 30, 39, 39, 39, 39, 45, 45, 48, 48, 48, 48, 54, 54, 54, 54, 56, 56, 73, 73, 73, 73, 74, 74, 83, 83, 83, 83, 92, 92, 94, 94, 94, 94, 101, 101, 111, 111, 112, 112, 112, 112, 129, 129, 129, 129, 149, 149, 150, 150, 152, 152, 152, 152]}}, "density_of_states": {"bin_width_cm-1": 10, "percent_of_modes": [1, 2, 3, 7, 9, 9, 5, 8, 9, 9, 7, 6, 5, 6, 4, 5, 2, 1, 0]}, "mean_frequency_cm-1": 88, "mean_frequency_by_element_cm-1": {"Sn": 76, "Br": 94}, "debye_temperature_of_the_mean_frequency_K": 169, "widest_gap_cm-1": 0, "zero_point_energy_meV_per_atom": 16.4, "vibrational_free_energy_meV_per_atom": {"50 K": 14, "100 K": 5, "200 K": -30, "298 K": -76, "600 K": -263, "1000 K": -570}, "vibrational_entropy_J_per_K_mol_atoms": {"50 K": 11.5, "100 K": 24.4, "200 K": 40.3, "298 K": 50.0, "600 K": 67.3, "1000 K": 80.0}, "isochoric_heat_capacity_J_per_K_mol_atoms": {"50 K": 15.1, "100 K": 21.5, "200 K": 24.0, "298 K": 24.5, "600 K": 24.8, "1000 K": 24.9}, "isochoric_specific_heat_at_298_K_J_per_g_K": 0.264, "mean_on_site_force_constant_N_per_m": {"Sn": 56, "Br": 48}, "rms_displacement_along_one_axis_at_298_K_Å": null, "rms_displacement_along_one_axis_at_0_K_Å": null, "rms_displacement_by_axis_at_298_K_Å": null}, "measured": ["Measured on SnBr2 (Pnma): heat capacity 79 J/(mol K) (298.15 K).", "Measured on SnBr2 (Pnma): standard entropy 150 J/(mol K) (298 K).", "Measured on SnBr2 (Pnma): standard entropy 34.9 cal/(mol K) (single crystal, 298 K).", "Measured on SnBr2 (Pnma): standard entropy 146 J/(mol K)."], "structure": {"cell": {"a": 12.351, "c": 4.326}, "sites": [["Sn", "6h", 0.1061, 0.4138, 0.25], ["Br", "6h", 0.2417, 0.2344, 0.25], ["Br", "6h", 0.5177, 0.1358, 0.25]], "relaxed_in": "r²SCAN+rVV10", "starting_structure": "a calculated one from the Materials Project"}, "ground_state": {"method": "r²SCAN+rVV10", "program": "dft", "energy_above_hull_meV_per_atom": 0, "magnetic_order": "none"}, "notes_on_the_results": {"notes": ["No mode is imaginary at the wavevectors that were calculated. Between them the interpolation dips to 9i cm⁻¹ in a few modes, which is probably its own error. Calculated directly at q = (1/2, 0, 1/8), where it gave 8i, the lowest mode is 19 cm⁻¹.", "The optical frequencies at Γ are without the shift of the longitudinal modes, which takes none above the highest.", "The zone's boundary is listed only where a wave doubles the cell. The softest mode there has 53% of its kinetic energy on Sn and 47% on Br, and moves the atoms mostly perpendicular to c. Sn moves furthest.", "The spectrum has no gap wider than 6 cm⁻¹.", "The displacements are unsettled and may be far off, and the sums at 50 to 200 K are less sure than the rest, since they rest on the longest waves, which the interpolation makes too soft."]}, "run_times": {"this_property": ["r²SCAN+rVV10 single point, 64 runs: from 10 s (18 atoms, 96 k-points) to 4.9 min (144 atoms, 6 k-points) on 16 vCPUs (AMD EPYC), summing to 69 min.", "r²SCAN+rVV10 single point (18 atoms, 48 k-points): 37 s on 4 vCPUs (AMD EPYC).", "r²SCAN DFPT permittivity and Born charges with their ground state (18 atoms, 63 k-points, further k-points of its own for the field's response): 22 s on 16 vCPUs (AMD EPYC).", "phonopy, phonon spectrum and thermal properties from given force constants (18 atoms): 5 s on 4 vCPUs (AMD EPYC).", "phonopy, phonon density of states from given force constants (18 atoms): 3 s on 4 vCPUs (AMD EPYC).", "phonopy, phonon dispersion from given force constants (18 atoms): 2 s on 4 vCPUs (AMD EPYC).", "Together these used 19 vCPU-hours."]}}